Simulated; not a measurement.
{"formula": "Ba2ZnSn7", "space_group": "P-4m2", "property": "Bader charges", "method": {"name": "r²SCAN, with Bader's analysis of the density", "program": "our DFT code", "known_error": "In our tests on over 100 crystals, our DFT code's and VASP's mean charges of an element differed by 0.01 e in the median, and by about 0.3 e at most, in perchlorates, where our DFT code's match a calculation with all the electrons."}, "notes": ["Sites are numbered by element in the order of the structure's list, and are given only where an element's atoms differ by 0.05 e or more.", "A Bader charge is not an oxidation state: in a salt it's usually smaller, and in an alloy it also counts how the atoms share the space.", "Our own script averages the atoms' charges, and gives any maximum of the density on a bond between two like atoms of a non-metal or metalloid to those atoms.", "Electrons between the atoms, as in an electride, count as an atom's unless the density has a maximum there.", "The values leave out spin–orbit coupling.", "The remaining notes are on the crystal's structure and ground state.", "r²SCAN puts grey tin, the reference for Sn, about 0.1 eV per atom too far below white tin, the metal (against the real difference in Mehl et al., arXiv:2010.07168). So a metal's formation energy can be about 0.1 eV too high for each Sn atom, as our fit to measured intermetallics also finds, with a wide scatter. That changes its energy above the hull only where elemental Sn is a competing phase."], "caution": "The crystal's structure or ground state is in some doubt; see the notes after the results.", "structure": {"cell": {"a": 5.468, "c": 10.48}, "sites": [["Ba", "2g", 0, 0.5, 0.2434], ["Zn", "1a", 0, 0, 0], ["Sn", "1b", 0.5, 0.5, 0], ["Sn", "1c", 0.5, 0.5, 0.5], ["Sn", "1d", 0, 0, 0.5], ["Sn", "2g", 0, 0.5, 0.6136], ["Sn", "2g", 0, 0.5, 0.8904]], "relaxed_in": "r²SCAN", "starting_structure": "a calculated one from the Alexandria database"}, "values": {"mean_charges_e": {"Ba": 1.32, "Zn": -0.16, "Sn": -0.35}, "charges_of_unlike_sites_e": {"Sn1": -0.4, "Sn2": -0.38, "Sn3": -0.41, "Sn4": -0.24, "Sn5": -0.4}, "mean_basin_volumes_Å3": {"Ba": 30.5, "Zn": 24.6, "Sn": 32.6}}, "ground_state": {"method": "r²SCAN", "program": "our DFT code", "energy_above_hull_meV_per_atom": 112, "magnetic_order": "none"}, "notes_on_the_results": {"notes": ["The remaining notes are on the crystal's structure and ground state.", "The crystal's relaxation moved far from the starting structure."]}, "run_times": {"this_property": ["Our DFT code, r²SCAN single point with Bader charges (10 atoms, 294 k-points): 47 s on 4 vCPUs (Intel Xeon)."]}}